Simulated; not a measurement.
{"formula": "BaCu2CrS4", "space_group": "I222", "property": "dielectric response", "method": {"name": "r²SCAN finite displacements for the vibrations and the Born charges, by forces and Berry phases, and HSE06 perturbation theory for the electronic permittivity, at 0 K, in its magnetic order and averaged over that order's domains", "program": "dft", "known_error": "In our tests of this method on magnetic insulators in which HSE06 gave a value, most of them with a U, the electronic permittivity was typically 5% from the measured one (12 crystals, whose mean errors reached 10%), and the static one typically 7% (15, many measured at room temperature, whose mean errors reached 21%)."}, "notes": ["Perturbation theory here doesn't take r²SCAN with spin, so the electronic permittivity is HSE06's, on the same structure.", "The indices and the reflectance, at normal incidence, hold well below the gap and above the vibrations, and the polarisability is by Clausius and Mossotti's relation. A single permittivity is a mean over directions, and the single index and the reflectance follow from the mean electronic permittivity. The principal indices are listed lowest first, and the birefringence is their spread.", "Tensors have x along a and y in the plane of a and b, and a Born tensor is that of the atom at its site's listed position, with a row for each direction of the field.", "The listed frequencies are harmonic, at Γ and transverse, with each degenerate set given once, and a negative one is imaginary. Stability away from Γ wasn't calculated.", "The remaining notes are on the crystal's structure and ground state.", "r²SCAN can choose the wrong magnetic order, or give one to a crystal that really has none."], "caution": "Some of these results are doubtful; see the notes after them.", "structure": {"cell": {"a": 6.002, "b": 7.379, "c": 8.155}, "sites": [["Ba", "2a", 0, 0, 0], ["Cu", "4j", 0, 0.5, 0.153], ["Cr", "2c", 0, 0, 0.5], ["S", "8k", 0.2066, 0.1713, 0.3378]], "relaxed_in": "r²SCAN", "starting_structure": "a calculated one from the Alexandria database"}, "values": {"static_permittivity": null, "electronic_permittivity": 6.77, "ionic_permittivity": null, "refractive_index": 2.6, "principal_refractive_indices": [2.492, 2.543, 2.766], "birefringence": 0.274, "reflectance_below_the_gap": 0.198, "electronic_polarisability_Å3_per_formula_unit": 28.4, "static_permittivity_tensor": null, "electronic_permittivity_tensor": [[7.65, 0, 0], [0, 6.21, 0], [0, 0, 6.47]], "born_charges_e": [{"site": "Ba", "mean": 2.88, "tensor": [[2.12, 0, 0], [0, 3.15, 0], [0, 0, 3.38]]}, {"site": "Cu", "mean": 0.41, "tensor": [[-0.18, -0.17, 0], [-0.02, 0.83, 0], [0, 0, 0.56]]}, {"site": "Cr", "mean": 3.07, "tensor": [[4.49, 0, 0], [0, 1.89, 0], [0, 0, 2.82]]}, {"site": "S", "mean": -1.69, "tensor": [[-1.56, -0.61, 0.22], [-0.53, -1.67, 0.52], [0.27, 0.5, -1.83]]}], "infrared_active_frequencies_cm-1": [-38, -34, 45, 51, 74, 114, 114, 126, 154, 163, 204, 293, 358, 362, 399, 399, 404], "permittivity_that_each_adds": null, "other_optical_frequencies_cm-1": [138, 184, 296, 340], "highest_polar_longitudinal_frequency_cm-1": 426}, "ground_state": {"method": "r²SCAN", "program": "dft", "energy_above_hull_meV_per_atom": 123, "magnetic_order": "antiferromagnetic"}, "notes_on_the_results": {"notes": ["Those differ slightly, which adds to the error of any difference between the runs, and can by itself fail a check.", "The static permittivity is too unsure to count as a result. A vibration at Γ is imaginary, at 38i cm⁻¹, so in r²SCAN the crystal would distort, unless zero-point motion or heat holds it. The ions' response holds only at a minimum. Moving the atoms along the vibration at 38i cm⁻¹ would lower the space group to C2. From the electrons and the real vibrations alone, the static permittivity would be 14.1 along a, 9.66 along b and 12.1 along c, with a mean of 12.0. That leaves out a polar vibration that came out imaginary or at zero, so a real crystal's value may be far higher for a field along that vibration's dipole.", "The lowest optical vibration's kinetic energy is 92% Cu, and the highest one's 55% S and 44% Cr.", "Where the gap without exact exchange is narrow or closed, as it is here, HSE06's electronic permittivity can be far off.", "A comparison in PBEsol, with a U of 2.8 eV on Cr, on the crystal relaxed again, gave no result. In PBEsol+U the least direct gap is only 0.26 eV, under our limit of 0.3 eV, below which the response to a field may not be converged. That relaxation, and any run in PBEsol with phonons or Berry phases, count in this record's times, but not in its values.", "The remaining notes are on the crystal's structure and ground state.", "Without a U, the gap in r²SCAN of a compound with moments on an open d shell can be several times too narrow."]}, "run_times": {"this_property": ["r²SCAN finite-difference Γ-point phonons with their ground state (16 atoms, 108 k-points, spin-polarised): 36 min on 16 vCPUs (Intel Xeon).", "r²SCAN single point with Berry-phase polarisation, 25 runs (16 atoms, 144 k-points, spin-polarised): 16 to 96 s each on 16 vCPUs, summing to 28 min.", "HSE06 single point (16 atoms, 30 k-points, spin-polarised): 39 s on 16 vCPUs (AMD EPYC).", "HSE06 DFPT permittivity and Born charges with their ground state (16 atoms, 30 k-points, further k-points of its own for the field's response, spin-polarised): 12 min on 32 vCPUs (AMD EPYC).", "r²SCAN finite-difference Γ-point phonons with their ground state (16 atoms, 500 k-points, spin-polarised): 82 min on 16 vCPUs (AMD EPYC).", "PBEsol+U single point, 6 runs (16 atoms, spin-polarised): from 12 s (18 k-points, light settings) to 31 s (30 k-points) on 4 vCPUs (Intel Xeon), summing to 1.8 min.", "PBEsol+U single point, 2 runs (16 atoms, spin-polarised): 26 s (128 k-points) and 28 s (108 k-points) on 16 vCPUs (Intel Xeon).", "PBEsol+U search for the lowest filling of the orbitals, 2 runs (16 atoms, 9 k-points, spin-polarised, light settings): 25 to 27 s each on 4 vCPUs (Intel Xeon).", "PBEsol+U relaxation (16 atoms, 48 k-points, spin-polarised, 12 steps): 16 s on 16 vCPUs (AMD EPYC).", "PBEsol+U single point with band energies, 2 runs (16 atoms, 108 k-points, spin-polarised): 22 s (bands at 31 k-points) and 55 s (bands at 132 k-points) on 16 vCPUs (Intel Xeon).", "Together these used 46 vCPU-hours."]}}